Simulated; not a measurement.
{"capacitor": "A film of polar (Pca2₁) Hf₀.₅Zr₀.₅O₂ (001), 8 cation planes thick, at the polar bulk's lattice, between Ti-ended TiN(111) electrodes, with 1/2 O removed and 1/2 N added for each outermost cation at the top face", "model": "It's a periodic stack at 0 K, which starts as one domain with abrupt, coherent interfaces, though the search may move their outermost anions. One slab of the electrode joins the film's top to the next image's bottom, which shorts the capacitor. The cell's area is 79.2 Å², each plane has 6 of the film's cations, and the electrodes are strained onto it. The alloy is one ordered arrangement, with the same composition in every layer, so its gap can differ from a random alloy's. Unless a change is named, the film starts stoichiometric, with each face ending in half of a plane of O, one for each outermost cation. Polarisation is counted from the cubic fluorite's, with every O kept between its two planes of cations.", "method": "Plane-wave PAW DFT in VASP 6.6.1 at 520 eV, with 2 irreducible k-points, Gaussian smearing of 0.15 eV and no spin. For each face the learned potential PET-MAD proposed structures, from a basin-hopping search of the registry and the outermost atoms' places, at one orientation of the electrode. Where it found several low ones, they were ranked by three DFT steps each, in a film of 6 cation planes whose middle was held as in the bulk. The whole stack's atoms and its third cell vector were then relaxed in r²SCAN+rVV10, with PET-MAD proposing the steps. Every other method is a single point on that structure. A barrier is the distance from the Fermi level to the film's band edge, extrapolated to its outermost cations along the straight line of the electrostatic potential at its middle's atoms, whose slope is the field. In a polar (001) fluorite that line is fitted with a tail from each face, which falls to 31% a plane, so its field is the one that the middle would have without the faces' distortions. r²SCAN+rVV10's edges are those of a crystal that repeats the film's middle, on a Γ-centred mesh and without spin–orbit coupling. Each other method's edges are those, moved by its difference from r²SCAN+rVV10 in the bulk. r²SCAN+rVV10, PBEsol, LDA and RPBE, whose gaps are too small, are each self-consistent in the whole stack, as is TASK, whose gap is wider. The values with HSE06's edges keep r²SCAN+rVV10's potential and Fermi level in the stack. The polarisation is the Berry phase of the crystal that repeats the middle, and the displacement field adds the electrons' response to the film's field, by PBEsol's optical permittivity. A layer's offset is null where it lacks a fifth or more of the bulk's anions. A contact is a pair within 1.2 times the sum of its covalent radii, and isn't a bond where anions lie between two metals.", "known_errors": "These ideal interfaces miss our marks against measured ones, which are rough, oxidised and full of defects. Our 52 barriers with HSE06's edges are a mean of 0.6 eV (28%) off, counting three that we couldn't calculate as wholly wrong, and their changes between electrodes 0.47 eV (94%), with 71% of signs right. In GaN the Fermi level always came out too near the valence band, by up to 1.2 eV. In our own tests, HSE06 in the whole stack differed from its edges alone by a mean of 0.15 eV, and by up to 0.7 (25%). An electrode twice as thick moved two stacks' barriers by up to 0.07 eV (3%), and Quantum ESPRESSO matched VASP's PBEsol barriers to a mean of 0.01 eV (under 1%). The barriers' changes on switching also miss our mark. Eight are a mean of 0.7 eV (130%) from measured ones, which is worse than guessing no change. SrRuO₃'s screening length on BaTiO₃ is 2.1 and 3.4 times two measured ones. An electrode twice as thick moved two stacks' changes by 0.05 eV (14 and 10%). The four built-in voltages that we checked against measurements were a mean of 1.3 V (about 190%) off, and two had the wrong sign. These energies have no measured values to be checked against. Faces of nearly the same energy can have very different barriers, and the search can miss a lower one. Between HfO₂, Hf₀.₅Zr₀.₅O₂ and ZrO₂ on one electrode, beyond the usual shift between those films, 30% of the barriers differed by over 0.25 eV (14% of their mean), and the worst by 2.5 eV, which can reverse the change on switching. So such a difference may come from the face that was found, and not from the film or electrode.", "numerical_checks": {"polarised_upwards": "The relaxation took 17 DFT points, and left a largest force of 0.046 eV/Å. With the faces' tails fitted, r²SCAN+rVV10's voltage across the film, as the top's barrier less the bottom's, is -0.46 V, where a plain line gives -0.17. A single point with spin ended with moments of up to 0.26 µB, on Ti, and an energy 0.046 eV a cell lower. A finer k-mesh moves PBEsol's barriers by up to 0.018 eV (0.5% of its gap), and the voltage across the film from -0.416 to -0.396 V (by 5%). Spin moves r²SCAN+rVV10's barriers by up to 0.048 eV (1.0% of its gap), and the voltage across the film from -0.459 to -0.405 V (by 12%).", "polarised_downwards": "The relaxation took 10 DFT points, and left a largest force of 0.039 eV/Å. With the faces' tails fitted, r²SCAN+rVV10's voltage across the film, as the top's barrier less the bottom's, is 0.71 V, where a plain line gives 0.54. A single point with spin ended with moments of up to 0.27 µB, on Ti, and an energy 0.063 eV a cell lower. A finer k-mesh moves PBEsol's barriers by up to 0.005 eV (0.1% of its gap), and the voltage across the film from 0.631 to 0.640 V (by 1%). Spin moves r²SCAN+rVV10's barriers by up to 0.021 eV (0.5% of its gap), and the voltage across the film from 0.709 to 0.719 V (by 1%)."}, "the_film's_bulk": {"lattice": "stress-free", "atoms_in_its_cell": 12, "that_cell's_r²SCAN+rVV10_edges_A": [5.245, 5.035, 5.057], "angles_deg": [90.0, 90.0, 90.0], "gaps_eV": {"r²SCAN+rVV10": 4.59, "PBEsol": 4.03, "LDA": 3.97, "RPBE": 4.14, "TASK": 5.33, "HSE06": 5.75}, "the_polar_phase's_r²SCAN+rVV10_polarisation_across_the_film_uC_per_cm2": 54.7, "its_PBEsol_optical_permittivity": 5.22}, "the_electrodes": {"crystal": "rock-salt TiN", "face": "Ti-ended TiN(111)", "r²SCAN+rVV10_bulk_a_b_c_A": [4.222, 4.222, 4.222], "principal_strains_to_fit_the_film_percent": [1.4, 1.2], "atomic_planes": 7, "atoms_in_its_first_plane": {"Ti": 10}}, "on_switching": {"about": "Each polarity has its own lowest interfaces, so these include any change in their bonding or registry, which a real electrode may not follow. The effective screening length is ε₀ times the barrier's change over the displacement field's, and is negative where that bonding outweighs the imperfect screening.", "the_bottom_electrode": {"electron_barrier_with_the_polarisation_pointing_away_less_towards_it_eV": {"r²SCAN+rVV10": 0.59, "PBEsol": 0.51, "LDA": 0.51, "RPBE": 0.54, "TASK": 0.68, "the_methods_agree_in_sign": "yes", "PBEsol_on_a_finer_k-mesh": 0.5, "r²SCAN+rVV10_with_spin": 0.56}, "r²SCAN+rVV10_effective_screening_length_A": 0.054}, "the_top_electrode": {"electron_barrier_with_the_polarisation_pointing_away_less_towards_it_eV": {"r²SCAN+rVV10": 0.58, "PBEsol": 0.54, "LDA": 0.55, "RPBE": 0.55, "TASK": 0.6, "the_methods_agree_in_sign": "yes", "PBEsol_on_a_finer_k-mesh": 0.54, "r²SCAN+rVV10_with_spin": 0.56}, "r²SCAN+rVV10_effective_screening_length_A": 0.054}, "built-in_voltage_as_the_top's_electron_barrier_less_the_bottom's_interpolated_to_no_displacement_field_V": {"r²SCAN+rVV10": 0.15, "PBEsol": 0.13, "LDA": 0.13, "RPBE": 0.14, "TASK": 0.2, "the_methods_agree_in_sign": "yes"}, "mean_of_the_two_electron_barriers_upwards_less_downwards_eV": {"r²SCAN+rVV10": 0.0, "PBEsol": -0.01, "LDA": -0.02, "RPBE": 0.0, "TASK": 0.04, "the_methods_agree_in_sign": "too close to tell"}, "energy_polarised_upwards_less_downwards_J_per_m2": {"r²SCAN+rVV10": -0.13, "PBEsol": -0.09, "LDA": -0.08, "RPBE": -0.09, "the_methods_agree_in_sign": "yes", "PBEsol_on_a_finer_k-mesh": -0.09, "r²SCAN+rVV10_with_spin": -0.13}, "r²SCAN+rVV10_voltage_on_the_top_electrode_that_would_make_both_equally_stable_to_first_order_V": 0.14}, "what_the_change_does": {"about": "These are against the same capacitor with no change. The changed face was searched afresh, so they include any change in its reconstruction or registry, which can outweigh a small change's own effect. The O goes to O₂ and the N comes from N₂ at 0 K, with no zero-point energy or correction of the molecule's binding.", "without_the_change": "It stays polar, with 90% of the bulk's polarisation across its middle, though at a face it became distorted.", "polarised_upwards": {"outcome": "It stays polar, with 93% of the bulk's polarisation across its middle, though at a face it became distorted.", "shift_of_the_top's_electron_barrier_eV": {"r²SCAN+rVV10": 0.15, "PBEsol": 0.11, "LDA": 0.1, "RPBE": 0.13, "TASK": 0.24, "the_methods_agree_in_sign": "yes"}, "energy_of_the_change_eV_for_each_atom_replaced": {"r²SCAN+rVV10": 1.78, "PBEsol": 1.73, "LDA": 1.87, "RPBE": 1.76, "the_methods_agree_in_sign": "yes", "PBEsol_on_a_finer_k-mesh": 1.72, "r²SCAN+rVV10_with_spin": 1.8}}, "polarised_downwards": {"outcome": "It stays polar, with 87% of the bulk's polarisation across its middle, though at a face it became distorted.", "shift_of_the_top's_electron_barrier_eV": {"r²SCAN+rVV10": 0.19, "PBEsol": 0.18, "LDA": 0.18, "RPBE": 0.18, "TASK": 0.21, "the_methods_agree_in_sign": "yes"}, "energy_of_the_change_eV_for_each_atom_replaced": {"r²SCAN+rVV10": 1.99, "PBEsol": 1.88, "LDA": 2.0, "RPBE": 1.91, "the_methods_agree_in_sign": "yes", "PBEsol_on_a_finer_k-mesh": 1.88, "r²SCAN+rVV10_with_spin": 2.01}}}, "polarised_upwards": {"outcome": "It stays polar, with 93% of the bulk's polarisation across its middle, though at a face it became distorted.", "between_the_outermost_cation_planes_A": 17.44, "barriers_at_the_bottom_and_top_eV": {"HSE06's edges on r²SCAN+rVV10's line-up": {"for_electrons": [1.42, 0.96], "for_holes": [4.33, 4.79]}, "r²SCAN+rVV10": {"for_electrons": [0.99, 0.54], "for_holes": [3.6, 4.05]}, "PBEsol": {"for_electrons": [0.84, 0.42], "for_holes": [3.18, 3.6]}, "LDA": {"for_electrons": [0.81, 0.39], "for_holes": [3.16, 3.58]}, "RPBE": {"for_electrons": [0.88, 0.46], "for_holes": [3.25, 3.68]}, "TASK": {"for_electrons": [1.22, 0.75], "for_holes": [4.11, 4.58]}, "PBEsol_on_a_finer_k-mesh": {"for_electrons": [0.82, 0.42], "for_holes": [3.2, 3.6]}, "r²SCAN+rVV10_with_spin": {"for_electrons": [0.95, 0.54], "for_holes": [3.64, 4.05]}}, "upward_field_in_the_film_MV_per_cm": {"r²SCAN+rVV10": -2.6, "PBEsol": -2.4, "LDA": -2.4, "RPBE": -2.4, "TASK": -2.7}, "r²SCAN+rVV10_in_the_middle": {"upward_polarisation_of_its_structure_at_no_field_uC_per_cm2": 51.1, "upward_displacement_field_uC_per_cm2": 49.9, "strain_across_the_film_percent": 0.2}, "r²SCAN+rVV10_cation_planes_from_the_bottom": {"height_A": [0.0, 2.49, 5.03, 7.56, 10.09, 12.62, 15.13, 17.44], "cations'_offset_above_their_layer's_anions_A": [null, 0.26, 0.27, 0.27, 0.27, 0.27, 0.18, null], "that_offset_in_the_bulk_A": [0.29, 0.29, 0.29, 0.29, 0.29, 0.29, 0.29, 0.29], "states_at_the_Fermi_level_per_eV_and_cation": [0.22, 0.013, 0.0017, 0.0002, 0.00049, 0.0064, 0.025, 0.17], "nearest_phase_of_each_pair_of_neighbouring_layers": ["polar upwards", "polar upwards", "polar upwards", "polar upwards", "polar upwards", "polar upwards", "distorted"], "cations'_mean_Bader_charge_e": [2.2, 2.67, 2.67, 2.67, 2.67, 2.62, 2.54, 2.0]}, "r²SCAN+rVV10_interfaces": {"bottom": {"outermost_cations_to_the_electrode's_first_plane_A": 2.77, "that_plane's_buckling_A": 0.18, "outermost_non-metals'_heights_beyond_those_cations_A": {"O": [1.39, 1.45, 1.49, 1.5, 1.64, 1.68]}, "contacts_from_the_film_to_the_electrode": [{"pair": "O–Ti", "per_nm2": 22.7, "shortest_and_mean_A": [2.08, 2.16]}, {"pair": "Zr–Ti", "per_nm2": 13.9, "shortest_and_mean_A": [2.89, 3.47]}, {"pair": "Hf–Ti", "per_nm2": 12.6, "shortest_and_mean_A": [2.92, 3.39]}], "Bader_charge_of_the_electrode's_nearer_half_e_per_nm2": 6.07, "outermost_non-metals'_mean_Bader_charges_e": {"O": -1.4}, "search": "PET-MAD relaxed 192 structures, and DFT tried 4. In J/m² over the chosen one they had 0.05, 0.00, 0.08, 0.08 in r²SCAN+rVV10, roughly, and -0.01, 0.00, 0.02, 0.09 on PET-MAD."}, "top": {"outermost_cations_to_the_electrode's_first_plane_A": 2.63, "that_plane's_buckling_A": 0.16, "outermost_non-metals'_heights_beyond_those_cations_A": {"N": [1.26, 1.32, 1.34], "O": [1.49, 1.56, 1.6]}, "contacts_from_the_film_to_the_electrode": [{"pair": "O–Ti", "per_nm2": 11.4, "shortest_and_mean_A": [2.04, 2.1]}, {"pair": "N–Ti", "per_nm2": 11.4, "shortest_and_mean_A": [2.05, 2.15]}, {"pair": "Zr–Ti", "per_nm2": 13.9, "shortest_and_mean_A": [2.94, 3.37]}, {"pair": "Hf–Ti", "per_nm2": 11.4, "shortest_and_mean_A": [2.95, 3.17]}], "the_film_is_reconstructed_here": "Its atoms under the outermost cations lie up to 0.9 Å from the bulk's sites.", "Bader_charge_of_the_electrode's_nearer_half_e_per_nm2": 6.85, "outermost_non-metals'_mean_Bader_charges_e": {"N": -1.79, "O": -1.37}, "search": "PET-MAD relaxed 192 structures, and DFT tried 4. In J/m² over the chosen one they had 0.05, 0.07, 0.00, 0.07 in r²SCAN+rVV10, roughly, and -0.06, -0.02, 0.00, 0.03 on PET-MAD."}}, "r²SCAN+rVV10_structure": {"formula": "O93Hf24Zr24N33Ti40", "cell_A": [[5.245, 0.0, 0.0], [0.005, 15.105, 0.0], [0.772, 7.23, 29.951]], "only_these_atoms_are_printed": "those from 0.7 Å inside the outermost cations' planes to 3.7 Å outside", "atoms_x_y_z_A": "Ti 3.41 12.07 -2.87; Ti 0.73 13.59 -2.84; Ti 0.79 10.55 -2.83; Ti 3.27 15.06 -2.78; Ti 0.75 4.53 -2.78; Ti 3.39 2.94 -2.75; Ti 0.65 1.50 -2.73; Ti 3.36 6.00 -2.72; Ti 3.31 9.07 -2.71; Ti 0.76 7.53 -2.69; O 1.69 12.09 -1.68; O 4.31 10.65 -1.64; O 1.45 15.02 -1.50; O 4.21 1.33 -1.49; O 4.11 13.58 -1.45; O 1.46 9.11 -1.39; Hf 5.10 14.98 -0.06; Zr 2.57 2.40 -0.04; Zr 2.54 7.49 -0.02; Hf 5.18 4.91 0.00; Hf 5.20 9.84 0.03; Zr 2.61 12.50 0.08; Zr 2.22 15.10 17.34; Hf 5.23 7.22 17.37; Zr 2.58 4.84 17.39; Hf 5.18 2.44 17.46; Hf 5.03 12.14 17.52; Zr 2.48 10.13 17.57; N 0.67 10.37 18.70; N 0.76 1.02 18.77; N 3.33 11.74 18.78; O 3.26 8.80 18.93; O 0.64 13.26 19.01; O 3.26 14.73 19.04; Ti 4.10 4.17 20.01; Ti 4.30 10.27 20.02; Ti 1.43 5.70 20.02; Ti 1.52 2.61 20.06; Ti 4.03 7.28 20.06; Ti 1.49 8.77 20.06; Ti 1.62 11.71 20.07; Ti 4.25 1.11 20.09; Ti 1.48 14.81 20.16; Ti 4.07 13.18 20.16; N 4.96 5.71 21.12"}}, "polarised_downwards": {"outcome": "It stays polar, with 87% of the bulk's polarisation across its middle, though at a face it became distorted.", "between_the_outermost_cation_planes_A": 17.46, "barriers_at_the_bottom_and_top_eV": {"HSE06's edges on r²SCAN+rVV10's line-up": {"for_electrons": [0.83, 1.54], "for_holes": [4.9, 4.19]}, "r²SCAN+rVV10": {"for_electrons": [0.41, 1.12], "for_holes": [4.16, 3.45]}, "PBEsol": {"for_electrons": [0.33, 0.96], "for_holes": [3.67, 3.04]}, "LDA": {"for_electrons": [0.31, 0.94], "for_holes": [3.65, 3.01]}, "RPBE": {"for_electrons": [0.34, 1.01], "for_holes": [3.78, 3.11]}, "TASK": {"for_electrons": [0.53, 1.35], "for_holes": [4.77, 3.95]}, "PBEsol_on_a_finer_k-mesh": {"for_electrons": [0.32, 0.97], "for_holes": [3.68, 3.04]}, "r²SCAN+rVV10_with_spin": {"for_electrons": [0.39, 1.11], "for_holes": [4.19, 3.47]}}, "upward_field_in_the_film_MV_per_cm": {"r²SCAN+rVV10": 4.1, "PBEsol": 3.6, "LDA": 3.6, "RPBE": 3.8, "TASK": 4.7}, "r²SCAN+rVV10_in_the_middle": {"upward_polarisation_of_its_structure_at_no_field_uC_per_cm2": -47.8, "upward_displacement_field_uC_per_cm2": -45.9, "strain_across_the_film_percent": 0.3}, "r²SCAN+rVV10_cation_planes_from_the_bottom": {"height_A": [0.0, 2.31, 4.82, 7.36, 9.89, 12.43, 14.97, 17.46], "cations'_offset_above_their_layer's_anions_A": [null, -0.17, -0.25, -0.25, -0.26, -0.26, -0.24, null], "that_offset_in_the_bulk_A": [-0.29, -0.29, -0.29, -0.29, -0.29, -0.29, -0.29, -0.29], "states_at_the_Fermi_level_per_eV_and_cation": [0.33, 0.059, 0.013, 0.0009, 0.00016, 0.00074, 0.0078, 0.1], "nearest_phase_of_each_pair_of_neighbouring_layers": ["distorted", "polar downwards", "polar downwards", "polar downwards", "polar downwards", "polar downwards", "polar downwards"], "cations'_mean_Bader_charge_e": [1.97, 2.54, 2.64, 2.67, 2.67, 2.67, 2.67, 2.28]}, "r²SCAN+rVV10_interfaces": {"bottom": {"outermost_cations_to_the_electrode's_first_plane_A": 2.63, "that_plane's_buckling_A": 0.19, "outermost_non-metals'_heights_beyond_those_cations_A": {"O": [1.26, 1.27, 1.28, 1.29, 1.43, 1.54]}, "contacts_from_the_film_to_the_electrode": [{"pair": "O–Ti", "per_nm2": 22.7, "shortest_and_mean_A": [2.09, 2.18]}, {"pair": "Hf–Ti", "per_nm2": 12.6, "shortest_and_mean_A": [2.86, 3.27]}, {"pair": "Zr–Ti", "per_nm2": 13.9, "shortest_and_mean_A": [2.87, 3.37]}], "the_film_is_reconstructed_here": "Its atoms under the outermost cations lie up to 0.9 Å from the bulk's sites.", "Bader_charge_of_the_electrode's_nearer_half_e_per_nm2": 5.86, "outermost_non-metals'_mean_Bader_charges_e": {"O": -1.41}, "search": "PET-MAD relaxed 192 structures, and DFT tried 4. In J/m² over the chosen one they had 0.00, 0.08, 0.08, 0.11 in r²SCAN+rVV10, roughly, and 0.00, 0.01, 0.04, 0.08 on PET-MAD."}, "top": {"outermost_cations_to_the_electrode's_first_plane_A": 2.77, "that_plane's_buckling_A": 0.15, "outermost_non-metals'_heights_beyond_those_cations_A": {"N": [1.43, 1.45, 1.51], "O": [1.55, 1.57, 1.69]}, "contacts_from_the_film_to_the_electrode": [{"pair": "N–Ti", "per_nm2": 11.4, "shortest_and_mean_A": [2.02, 2.11]}, {"pair": "O–Ti", "per_nm2": 11.4, "shortest_and_mean_A": [2.06, 2.13]}, {"pair": "Hf–Ti", "per_nm2": 12.6, "shortest_and_mean_A": [2.9, 3.4]}, {"pair": "Zr–Ti", "per_nm2": 12.6, "shortest_and_mean_A": [2.93, 3.44]}], "Bader_charge_of_the_electrode's_nearer_half_e_per_nm2": 6.8, "outermost_non-metals'_mean_Bader_charges_e": {"N": -1.8, "O": -1.38}, "search": "PET-MAD relaxed 192 structures, and DFT tried 4. In J/m² over the chosen one they had 0.00, 0.04, 0.11, 0.19 in r²SCAN+rVV10, roughly, and 0.00, 0.02, 0.06, 0.24 on PET-MAD."}}, "r²SCAN+rVV10_structure": {"formula": "O93Hf24Zr24N33Ti40", "cell_A": [[5.245, 0.0, 0.0], [0.005, 15.105, 0.0], [-1.569, -5.805, 29.965]], "only_these_atoms_are_printed": "those from 0.7 Å inside the outermost cations' planes to 3.7 Å outside", "atoms_x_y_z_A": "N 2.79 7.45 -3.70; N 0.13 8.98 -3.69; Ti 3.67 15.03 -2.74; Ti 1.01 1.43 -2.69; Ti 1.03 13.51 -2.67; Ti 3.57 2.94 -2.66; Ti 1.04 7.48 -2.65; Ti 3.68 5.91 -2.63; Ti 3.53 11.99 -2.59; Ti 0.96 4.48 -2.59; Ti 3.64 8.94 -2.58; Ti 1.00 10.50 -2.55; O 1.90 15.03 -1.54; O 4.48 1.43 -1.43; O 4.38 13.70 -1.29; O 1.81 3.02 -1.28; O 1.84 12.01 -1.27; O 4.45 4.27 -1.26; Zr 2.67 4.93 -0.12; Hf 0.13 12.38 -0.03; Zr 2.67 10.03 -0.03; Hf 0.13 2.68 -0.01; Hf 0.03 7.66 0.02; Zr 3.01 14.96 0.17; Hf 0.17 9.99 17.40; Zr 2.64 2.41 17.44; Zr 2.63 12.47 17.45; Zr 2.78 7.39 17.45; Hf 0.00 5.07 17.45; Hf 0.20 0.01 17.55; N 3.86 6.11 18.89; N 1.20 1.55 18.91; N 1.25 10.87 18.97; O 3.91 0.11 19.00; O 1.17 13.76 19.03; O 3.76 12.29 19.14; Ti 4.64 7.63 20.14; Ti 2.00 9.29 20.17; Ti 2.16 6.17 20.18; Ti 4.77 1.65 20.18; Ti 2.11 0.18 20.20; Ti 4.75 10.78 20.25; Ti 4.62 4.76 20.26; Ti 1.97 3.04 20.27; Ti 4.69 13.72 20.29; Ti 1.98 12.21 20.29"}}, "run_times": ["r²SCAN+rVV10 relaxation of the film's bulk crystal in VASP (12 atoms): 974 s on 32 vCPUs (AMD EPYC).", "r²SCAN+rVV10, PBEsol, LDA, RPBE, TASK band edges of the film's bulk crystal in VASP (12 atoms): 110 s on 32 vCPUs (AMD EPYC).", "HSE06 band edges of the film's bulk crystal in VASP (12 atoms): 2,856 s on 32 vCPUs (AMD EPYC).", "r²SCAN+rVV10 Berry phases and PBEsol optical permittivity of the film's bulk crystal in VASP (12 atoms): 1,084 s on 32 vCPUs (AMD EPYC).", "r²SCAN+rVV10 relaxation of an electrode's bulk crystal in VASP (8 atoms): 752 s on 16 vCPUs (AMD EPYC).", "r²SCAN+rVV10 relaxation and single points of a molecule in VASP, 2 runs (2 atoms): 178 to 313 s each on 16 vCPUs (AMD EPYC).", "search for an interface's structure with the learned potential PET-MAD, 4 runs (142 atoms): 781 to 863 s each on 32 vCPUs (AMD EPYC).", "first relaxation of a capacitor with the learned potential PET-MAD, 18 runs (178 to 214 atoms): 18 to 47 s each on 8 vCPUs (AMD EPYC, Intel Xeon).", "r²SCAN+rVV10 relaxation of a capacitor in VASP, with steps from PET-MAD, 21 runs (178 to 214 atoms): 2,518 to 12,570 s each on 32 vCPUs (AMD EPYC, Intel Xeon).", "r²SCAN+rVV10 single point of a capacitor in VASP, with Bader charges by critic2, 3 runs (214 atoms): 2,417 to 2,631 s each on 32 vCPUs (AMD EPYC).", "PBEsol, LDA, RPBE single points of a capacitor in VASP, 3 runs (214 atoms): 2,151 to 4,275 s each on 32 vCPUs (AMD EPYC, Intel Xeon).", "PBEsol single point of a capacitor in VASP, 3 runs (214 atoms): 2,910 to 3,594 s each on 32 vCPUs (AMD EPYC, Intel Xeon).", "r²SCAN+rVV10 single point of a capacitor with spin in VASP, 3 runs (214 atoms): 4,086 to 5,934 s each on 32 vCPUs (AMD EPYC, Intel Xeon).", "TASK single point of a capacitor in VASP, 3 runs (214 atoms): 1,863 to 4,704 s each on 32 vCPUs (AMD EPYC, Intel Xeon).", "r²SCAN+rVV10 band edges and Berry phase of a crystal that repeats the film's middle in VASP, 3 runs (12 atoms): 80 to 95 s each on 32 vCPUs (AMD EPYC)."]}